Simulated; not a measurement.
{"formula": "SrRhSn3", "space_group": "I4mm", "property": "Bader charges", "method": {"name": "r²SCAN, with Bader's analysis of the density", "program": "our DFT code", "known_error": "In our tests on over 100 crystals, our DFT code's and VASP's mean charges of an element differed by 0.01 e in the median, and by about 0.3 e at most, in perchlorates, where our DFT code's match a calculation with all the electrons."}, "notes": ["Sites are numbered by element in the order of the structure's list, and are given only where an element's atoms differ by 0.05 e or more.", "A Bader charge is not an oxidation state: in a salt it's usually smaller, and in an alloy it also counts how the atoms share the space.", "Our own script averages the atoms' charges, and gives any maximum of the density on a bond between two like atoms of a non-metal or metalloid to those atoms.", "Electrons between the atoms, as in an electride, count as an atom's unless the density has a maximum there.", "The values leave out spin–orbit coupling."], "structure": {"cell": {"a": 4.812, "c": 11.085}, "sites": [["Sr", "2a", 0, 0, 0], ["Rh", "2a", 0, 0, 0.3459], ["Sn", "2a", 0, 0, 0.5756], ["Sn", "4b", 0, 0.5, 0.2501]], "relaxed_in": "r²SCAN", "starting_structure": "a calculated one from the Alexandria database"}, "values": {"mean_charges_e": {"Sr": 1.4, "Rh": -1.06, "Sn": -0.11}, "charges_of_unlike_sites_e": {"Sn1": -0.33, "Sn2": -0.01}, "mean_basin_volumes_Å3": {"Sr": 20.4, "Rh": 24.6, "Sn": 27.8}}, "ground_state": {"method": "r²SCAN", "program": "our DFT code", "energy_above_hull_meV_per_atom": 8, "magnetic_order": "none"}, "run_times": {"this_property": ["Our DFT code, r²SCAN single point with Bader charges (5 atoms, 800 k-points): 17 s on 4 vCPUs (AMD EPYC)."]}}